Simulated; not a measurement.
{"formula": "Sc2CuSi2", "space_group": "C2/m", "property": "a calculation that gave no result", "of": {"calculation": "magnetocrystalline anisotropy", "settings": {"functional": "r2SCAN", "self-consistent": false}}, "method": {"name": "magnetocrystalline anisotropy, for the crystal as relaxed in r²SCAN", "program": "dft"}, "caution": "The crystal's structure or ground state is in some doubt; see the notes after the results.", "structure": {"cell": {"a": 9.858, "b": 3.997, "c": 9.504, "beta": 118.02}, "sites": [["Sc", "4i", 0.0026, 0, 0.3244], ["Sc", "4i", 0.1856, 0, 0.0997], ["Cu", "4i", 0.278, 0, 0.6425], ["Si", "4i", 0.3612, 0, 0.4311], ["Si", "4i", 0.4794, 0, 0.1159]], "relaxed_in": "r²SCAN", "starting_structure": "a calculated one from the Alexandria database"}, "ground_state": {"method": "r²SCAN", "program": "dft", "energy_above_hull_meV_per_atom": 21, "magnetic_order": "ferromagnetic", "kind_of_order_is_decided_in_this_method": false}, "notes_on_the_results": {"notes": ["The anisotropy is not settled, since the spins' response to spin–orbit coupling could not be solved.", "The remaining notes are on the crystal's structure and ground state.", "The magnetic order is undecided, since a rougher run with opposed spins, which are slight within the atomic spheres, ended near or below parallel spins and wasn't followed up. DFT often gives a metal weak moments that the real one lacks, so this one's may not be real."]}, "run_times": {"this_calculation": ["r²SCAN single point with force-theorem magnetic anisotropy, stopped by an error (10 atoms, 288 k-points, spin-polarised): 43 s on 16 vCPUs (AMD EPYC)."]}}